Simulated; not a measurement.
{"formula": "NaTbSi2O6", "space_group": "P2_1/c", "property": "relaxed structure and formation energy", "method": {"name": "r²SCAN", "program": "our DFT code", "known_error": "On compounds of trivalent lanthanides with 4f in the core in our tests, it missed measured volumes by 1.5% and five formation enthalpies by 0.1 eV per atom on average. Its competing phases and elements may have used any of our builds. Put on one zero, their energies agreed within 0.13 meV per atom in nine of ten, but about one magnetic run in fifty ended in another state."}, "notes": ["A learned potential took the relaxation's first steps, and DFT finished it. No distortion of lower symmetry was looked for, except any that an order of spins or orbitals brings, so the crystal may be unstable against one.", "The hull is built from a list of measured and predicted phases of these elements, in the same method. Most of those were relaxed by a learned potential and then loosely by DFT, which in a few left the potential's cell as it was.", "A label such as Si1 counts that element's sites, in the structure's order.", "The formation energy is relative to bcc Na, hcp Tb (taken without spin, though weak 5d moments would lower that metal by about 20 meV per atom in r²SCAN with 4f frozen), diamond Si and O₂ molecules.", "Tb is calculated as trivalent, with its 4f electrons held in the core, so their moment and levels are left out. Its PAW file is pslibrary's, regenerated with an added f projector that was set by agreement with VASP.", "Holding 4f in the core leaves false steps in formation energy from one lanthanide to the next. In our tests against measurement, and relative to La₂O₃, the sesquioxides in plain r²SCAN are bound too weakly by 0.4 eV for each Pr, 0.25 for Nd and 0.1 for Sm, and too strongly by up to 0.1 for Tb to Er and 0.2 for Tm. Gd's and Lu's, with 4f in the valence, are 0.15 and 0.2 too weak on that scale. The steps are smaller in alloys. The energy above the hull mostly cancels these steps. A frozen 4f shell overstates the lanthanides' contraction. In our r²SCAN tests against measured cells, insulators' volumes were typically 2% too large with Pr or Nd and 1 to 2% too small with Dy to Tm, against 0.5% too large with Y, La or Lu. Tb's filled 4f level can really lie above the anions' bands, and narrow the gap greatly. Tb₂O₃'s measured optical gap is 3.8 eV (quoted by Gillen et al., arXiv:1208.0503), while in our test HSE06 gave 5.1 with Tb's 4f shell frozen.", "The gap in r²SCAN is usually too narrow, unless a real 4f level lies inside it."], "values": {"formation_energy_eV_per_atom": -3.161, "energy_above_hull_meV_per_atom": 0, "band_gap_eV": 5.42, "gap_is_direct": true, "least_direct_gap_eV": 5.42, "density_g_per_cm3": 4.15, "volume_Å3_per_atom": 13.37, "magnetic_order_without_4f_moments": "none", "dimensions_of_bonding": 3, "is_polar": false, "nearest_neighbours_Å": {"Si–O": 1.59, "Tb–O": 2.23, "Na–O": 2.31}, "neighbours": {"Na": "6 O (3 at 2.31 to 2.39 and 3 at 2.75 to 3.07 Å) [1 more O at 3.18 Å]", "Tb": "7 O at 2.23 to 2.51 Å [distorted TbO₇ pentagonal bipyramid]", "Si1 and Si2": "4 O at 1.59 to 1.65 Å [SiO₄ tetrahedron, angles 99 to 124°]", "O1": "1 Si at 1.60 Å and 2 Tb at 2.23 and 2.47 Å", "O2": "1 Si at 1.61 Å, 2 Tb at 2.25 and 2.51 Å and 1 Na at 2.85 Å", "O3 and O4": "1 Si at 1.59 to 1.60 Å, 1 Tb at 2.26 to 2.30 Å and 2 Na (1 at 2.31 to 2.39 and 1 at 2.75 to 3.07 Å)", "O5": "2 Si at 1.64 and 1.65 Å (141° apart) and 1 Na at 2.33 Å", "O6": "2 Si at 1.65 Å (159° apart) and 1 Tb at 2.46 Å"}, "shortest_distances_of_other_pairs_Å": {"Si–Si": 3.1, "Na–Si": 3.15, "Tb–Si": 3.18, "Na–Tb": 3.73, "Tb–Tb": 3.78, "Na–Na": 3.85}, "lowest_mixture_of_other_formulas": [{"formula": "NaTbSiO4", "space_group": "Pnma", "share_of_atoms": 0.7, "formation_energy_eV_per_atom": -3.217, "structure_is_by_analogy": true}, {"formula": "SiO2", "space_group": "P3_221", "share_of_atoms": 0.3, "formation_energy_eV_per_atom": -3.021, "structure_is_from": "the Materials Project"}], "energy_above_that_mixture_meV_per_atom": -2}, "structure": {"cell": {"a": 5.42, "b": 13.767, "c": 7.614, "beta": 109.69}, "sites": [["Na", "4e", 0.1357, 0.2287, 0.0521], ["Tb", "4e", 0.0189, 0.5073, 0.7523], ["Si", "4e", 0.4187, 0.6374, 0.0669], ["Si", "4e", 0.4286, 0.6412, 0.6429], ["O", "4e", 0.2015, 0.5615, 0.0802], ["O", "4e", 0.2121, 0.5673, 0.5157], ["O", "4e", 0.268, 0.136, 0.8337], ["O", "4e", 0.2856, 0.1239, 0.3027], ["O", "4e", 0.3147, 0.7482, 0.0813], ["O", "4e", 0.3868, 0.6229, 0.8451]], "relaxed_in": "r²SCAN", "before_relaxation": {"source": "a calculated one from the Materials Project", "space_group": "P2_1/c", "cell": {"a": 5.403, "b": 13.7, "c": 7.582, "beta": 109.86}, "sites": [["Na", "4e", 0.1388, 0.2297, 0.0464], ["Tb", "4e", 0.0179, 0.5059, 0.7519], ["Si", "4e", 0.4186, 0.6378, 0.0679], ["Si", "4e", 0.4297, 0.6403, 0.6438], ["O", "4e", 0.2023, 0.5616, 0.083], ["O", "4e", 0.2148, 0.5655, 0.5159], ["O", "4e", 0.2655, 0.1359, 0.8311], ["O", "4e", 0.2839, 0.1254, 0.301], ["O", "4e", 0.3135, 0.7491, 0.0802], ["O", "4e", 0.3867, 0.6222, 0.846]]}}, "notes_on_the_results": {"notes": ["Through its 6 O, Na shares edges with 2 Na, 2 Tb and 1 Si, and corners with 2 Tb and 5 Si. Through its 7 O, Tb shares edges with 2 Na, 2 Tb and 2 Si, and corners with 2 Na and 4 Si. Through its 4 O, Si1 shares an edge with 1 Tb, and corners with 3 Na, 2 Tb and 2 Si (Si–O–Si 141 to 159°). Through its 4 O, Si2 shares edges with 1 Na and 1 Tb, and corners with 2 Na, 2 Tb and 2 Si (Si–O–Si 141 to 159°).", "Another structure of this formula, one from the Materials Project in space group P-1, lies 3 meV per atom above the crystal, which counts as a tie, and its volume is about 6% larger.", "The relaxed crystal is itself among the listed phases, one from the Materials Project, and the Materials Project or the COD lists a sample in its space group.", "No moments survive from a start with parallel spins.", "The band gap is direct, at Γ. The valence bands are as high at the zone-boundary point k = (0, 0.5, 0.5), to within 0.01 eV. Here k is in the reciprocal axes of the conventional cell."]}, "run_times": {"relaxation_and_ground_state": ["The learned potential PET-OMat, first guess at the structure, which DFT may not use (40 atoms): 14 s on 4 vCPUs (AMD EPYC).", "Our DFT code, r²SCAN single point, 2 runs (40 atoms): 13 s (20 k-points, spin-polarised) and 13 s (80 k-points) on 16 vCPUs (AMD EPYC).", "Our DFT code, r²SCAN relaxation (40 atoms, 20 k-points, 6 steps): 25 s on 16 vCPUs (AMD EPYC).", "Our DFT code, r²SCAN single point with band energies, 2 runs (40 atoms, 20 k-points): 12 s (bands at 11 k-points) and 21 s (bands at 41 k-points) on 16 vCPUs (AMD EPYC).", "Together these used 23 vCPU-minutes."]}}